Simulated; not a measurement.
{"formula": "Pb2MgTeO6", "space_group": "Fm-3m", "property": "orbital make-up of the electronic states", "method": {"name": "r²SCAN, with Löwdin's projections of the states", "program": "our DFT code", "known_error": "In our tests on 61 crystals, our DFT code and VASP agreed within 0.05 eV on a centre and 1 point on a share nine times in ten, but another choice of orbitals often changes a share by 10 to 60% of itself, and typically moves a centre by 0.1 eV, or by 0.3 for an early metal's d and 0.7 for a metal's p."}, "notes": ["Our DFT code projects the states on free atoms' orbitals, made orthogonal by Löwdin's method, and our own script averages over energy, so counts and shares are approximate.", "A shell's centre is the mean energy of the middle 80% of its filled states, over all its element's atoms, and its marks are the means around their 10% and 90% points. Its count includes its share of the bonds, so a formally empty shell has one too.", "What a shell has below the lowest energy that is counted, as in the 2s bands of N, O and F, is left out, so its count can be short.", "Energies are from the valence-band top, and states are counted down to −12 eV, or −17 for Pb 6s and Te 5s. A shell may have gaps between its marks, so its centre is a mean and needn't be a level. Weight in a distant band can pull a mark far out, and the centre too.", "The shares of the highest filled and the lowest empty state are means over any states that are degenerate with them. Those within 0.3 eV can differ, since a flatter band nearby can outweigh that state.", "The rest of the states lies in shells that aren't named, such as most elements' outer s, or in no orbital, as between the atoms. Most metals' empty p shells aren't projected on, so their neighbours' counts and shares take in part of that weight.", "These states are calculated without spin–orbit coupling, which would split Pb 6p and Te 5p.", "The remaining notes are on the crystal's structure and ground state.", "The gap in r²SCAN is typically 20 to 30% too narrow, by our tests.", "With spin–orbit coupling a gap in r²SCAN is usually too narrow, so it needn't be nearer the real one than the gap without."], "structure": {"cell": {"a": 7.985}, "sites": [["Pb", "8c", 0.25, 0.25, 0.25], ["Mg", "4a", 0, 0, 0], ["Te", "4b", 0.5, 0.5, 0.5], ["O", "24e", 0.2595, 0, 0]], "relaxed_in": "r²SCAN", "starting_structure": "a measured one from the Crystallography Open Database"}, "values": {"filled_shells": {"Pb 6s": {"electrons_per_atom": 1.9, "centre_eV": -5.44, "lower_mark_eV": -7.0, "upper_mark_eV": -0.6}, "Pb 6p": {"electrons_per_atom": 0.9, "centre_eV": -2.93, "lower_mark_eV": -5.0, "upper_mark_eV": -1.3}, "Te 5s": {"electrons_per_atom": 0.6, "centre_eV": -9.31, "lower_mark_eV": -9.8, "upper_mark_eV": -8.9}, "Te 5p": {"electrons_per_atom": 1.2, "centre_eV": -5.38, "lower_mark_eV": -6.3, "upper_mark_eV": -4.6}, "O 2p": {"electrons_per_atom": 5.1, "centre_eV": -2.24, "lower_mark_eV": -5.8, "upper_mark_eV": -0.5}}, "shares_within_0.3_eV_of_the_valence_band_top_percent": {"O 2p": 92, "Pb 6s": 7, "the rest": 1}, "shares_within_0.3_eV_of_the_conduction_band_bottom_percent": {"Te 5s": 34, "O 2p": 33, "Pb 6p": 2, "Pb 6s": 2, "the rest": 28}, "shares_of_the_highest_filled_state_percent": {"O 2p": 72, "Pb 6s": 26, "Te 5p": 1, "the rest": 1}, "shares_of_the_lowest_empty_state_percent": {"Te 5s": 35, "O 2p": 32, "Pb 6s": 2, "the rest": 31}}, "ground_state": {"method": "r²SCAN", "program": "our DFT code", "energy_above_hull_meV_per_atom": 6, "magnetic_order": "none"}, "run_times": {"this_property": ["Our DFT code, r²SCAN single point with density of states (10 atoms, 6×6×6 k-mesh, 12×12×12 k-mesh for the density of states): 5 s on 16 vCPUs (AMD EPYC)."]}}